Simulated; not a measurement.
{"formula": "C12H10Cl2NNaO5", "space_group": "P-1", "property": "spin–orbit splittings at the band edges", "method": {"name": "r²SCAN with spin–orbit coupling", "program": "dft", "known_error": "In our tests on 11 semiconductors with no atom heavier than tellurium, r²SCAN's split-off energies were typically 5% under the measured ones (in Carrier and Wei, arXiv:cond-mat/0403409), while its gaps are usually too narrow, and its spin splittings have had only one test against measurement (Sakano et al., arXiv:1205.3005)."}, "notes": ["The bands, and so the gap, were made self-consistent with spin–orbit coupling, with no atom moved.", "The crystal has an inversion, which with time reversal keeps every level twofold, so no band's spins are split.", "Coordinates of k are in the reciprocal axes of the conventional cell.", "The remaining notes are on the crystal's structure and ground state.", "The gap in r²SCAN+rVV10 is typically 20 to 30% too narrow, by our tests."], "structure": {"cell": {"a": 4.877, "b": 8.141, "c": 16.332, "alpha": 87.16, "beta": 83.53, "gamma": 90.41}, "sites": [["Na", "2i", 0.2082, 0.0337, 0.2433], ["C", "2i", -0.0095, 0.4412, 0.6941], ["C", "2i", 0.0397, 0.9166, 0.923], ["C", "2i", 0.0511, 0.5054, 0.1636], ["C", "2i", 0.0609, 0.9319, 0.5798], ["C", "2i", 0.1084, 0.5165, 0.3866], ["C", "2i", 0.1547, 0.3857, 0.8503], ["C", "2i", 0.1669, 0.9416, 0.0639], ["C", "2i", 0.1659, 0.9382, 0.4282], ["C", "2i", 0.1862, 0.8656, 0.988], ["C", "2i", 0.1959, 0.3284, 0.706], ["C", "2i", 0.2083, 0.8783, 0.5081], ["C", "2i", 0.2779, 0.3011, 0.7841], ["O", "2i", 0.0603, 0.8569, 0.8533], ["O", "2i", 0.0961, 0.8816, 0.6517], ["O", "2i", 0.3011, 0.9026, 0.1219], ["O", "2i", 0.2964, 0.8943, 0.3632], ["O", "2i", 0.4734, 0.7506, 0.747], ["N", "2i", 0.1263, 0.4812, 0.2399], ["H", "2i", -0.0017, 0.4108, 0.5658], ["H", "2i", 0.0711, 0.386, 0.4031], ["H", "2i", 0.1594, 0.434, 0.1165], ["H", "2i", 0.2165, 0.3655, 0.9114], ["H", "2i", 0.3294, 0.541, 0.3841], ["H", "2i", 0.2831, 0.3972, 0.2483], ["H", "2i", 0.2926, 0.2632, 0.6543], ["H", "2i", 0.3371, 0.7694, 0.7948], ["H", "2i", 0.3746, 0.7828, 0.6996], ["H", "2i", 0.4385, 0.2146, 0.7949], ["Cl", "2i", 0.41, 0.701, 0.9739], ["Cl", "2i", 0.4662, 0.7347, 0.5191]], "relaxed_in": "r²SCAN+rVV10", "starting_structure": "a measured one from the Crystallography Open Database"}, "values": {"r²SCAN_gap_without_the_coupling_eV": 1.41, "r²SCAN_gap_with_the_coupling_eV": 1.41, "valence_top_at": "zone-boundary point k = (0.5, 0, 0)", "conduction_bottom_at": "Γ", "valence_spin_splitting_meV": 0, "valence_spin_splitting_coefficient_α_eV_Å": 0, "conduction_spin_splitting_meV": 0, "conduction_spin_splitting_coefficient_α_eV_Å": 0}, "ground_state": {"method": "r²SCAN+rVV10", "program": "dft", "energy_above_hull_meV_per_atom": 269, "magnetic_order": "none"}, "notes_on_the_results": {"notes": ["Without the coupling, neither edge is a threefold level that lies clear of the other bands, so no split-off energy is given.", "The remaining notes are on the crystal's structure and ground state.", "Its volume ends 7% smaller than in the measured structure from which it began. The calculation leaves out thermal and zero-point expansion."]}, "run_times": {"this_property": ["r²SCAN single point, 2 runs (62 atoms): 9 s (16 k-points) and 26 s (64 k-points) on 16 vCPUs (AMD EPYC).", "r²SCAN single point with band energies, 3 runs (62 atoms, 16 k-points): from 13 s (bands at 15 k-points) to 36 s (bands at 67 k-points) on 16 vCPUs (AMD EPYC), summing to 72 s.", "r²SCAN+SOC single point with band energies (62 atoms, 16 k-points, with a search for the band edges over many further k-points): 39 s on 16 vCPUs (AMD EPYC).", "Together these used 39 vCPU-minutes."]}}